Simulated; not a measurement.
{"formula": "Ca2NiGe", "space_group": "R3m", "property": "band gap", "method": {"name": "HSE06, without phonons or spin–orbit coupling", "program": "dft", "known_error": "In our tests HSE06 closed several narrow gaps, of up to 0.3 eV, and an optical one of 0.75 eV. A zero can also be false where the real crystal has a lower symmetry."}, "structure": {"cell": {"a": 4.078, "c": 22.385}, "sites": [["Ca", "3a", 0, 0, 0], ["Ca", "3a", 0, 0, 0.1696], ["Ni", "3a", 0, 0, 0.4177], ["Ge", "3a", 0, 0, 0.7516]], "relaxed_in": "r²SCAN+rVV10", "starting_structure": "a calculated one from the Alexandria database"}, "values": {"band_gap_eV": 0.0}, "ground_state": {"method": "r²SCAN+rVV10", "program": "dft", "energy_above_hull_meV_per_atom": 92, "band_gap_eV": 0.0, "magnetic_order": "none"}, "run_times": {"this_property": ["HSE06 single point with band energies (4 atoms, 196 k-points, bands at 7 k-points): 27 s on 16 vCPUs (AMD EPYC)."]}}